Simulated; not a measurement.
{"material": "P6₃/mmc Os(0001) on P-3m1 PtTe₂(0001)", "family": "joints between two conductors", "design": {"substrate": "PtTe2", "film": "Os", "fit": 1}, "method": "One abrupt interface between two stoichiometric slabs in vacuum, at 0 K, with the film strained to the substrate. Indices are on the axes of each space group's standard setting. Each crystal was relaxed beforehand in r²SCAN+rVV10 in VASP. The learned potential PET-MAD ranked its faces and endings, and with D3 chose the arrangement, and but for magnetic metals and some other magnets set the film's thinning and inner displacements and each slab's far face, which DFT holds as they are. r²SCAN+rVV10 in our DFT code (PAW, 480 eV, dipole correction) relaxed up to 6 Å on each side of the interface, and the same atoms of each slab alone, for up to three pairs of endings. The values are those of the pair with the highest work of separation less the cost of its two cuts, which is the potential's less what the bare slabs gain in DFT.", "check_against_measurements": {"summary": "The works were compared with published values for 30 pairs. The 6 pairs of solid elements, whose values rest on estimated surface energies, were 0.27 J/m² off (root mean square), but the 24 of a metal on a carbide, nitride or boride, mostly measured as liquid drops and then raised by 28% (the median by which the solid metals' calculated surface energies exceed their liquids' measured surface tensions), were 1.3 J/m² too high on average, and their differences hardly beat predicting none (1.15 against 1.26 J/m²). The work functions of 41 faces, nearly all of elements, were 0.31 eV off, and 0.11 eV too low on average. Works between other compounds, and the distance, are unchecked. About a fifth of the library was added after this comparison: most of its magnets, ordered alloys and semimetals, every crystal of over 24 atoms, and those with Pr, Nd or a noble gas.", "properties": {"work of separation": {"bar": "missed, with an error in a change of 1.18 J/m², against a bar of 0.45 and 1.44 for predicting no change", "least_change_taken_as_resolved": "1.45 J/m²"}, "contact potential": {"bar": "missed, with an error in a change of 0.41 eV, against a bar of 0.30 and 0.82 for predicting no change", "least_change_taken_as_resolved": "0.45 eV"}}}, "warnings": ["Nothing tests how far the two crystals would react in time, or whether this interface could be grown. Other faces, endings or oxygen contents can give very different values."], "substrate": {"formula": "PtTe2", "space_group": "P-3m1", "lattice_lengths_A": [4.042, 4.042, 5.304], "face": "(0001)", "cells_in_the_ending": 1, "outer_planes_before_relaxing": "Te, Pt at 1.4 Å, Te at 2.7 Å", "on_the_relaxed_bare_face": "each element's outermost atom lies at a depth of 0.0 Å for Te and 1.4 Å for Pt", "bare_work_function_eV": 4.48}, "film": {"formula": "Os", "space_group": "P6_3/mmc", "lattice_lengths_A": [2.728, 2.728, 4.315], "face": "(0001)", "cells_in_the_ending": 1, "outer_planes_before_relaxing": "Os, Os at 2.2 Å", "note": "The lattice lengths are the unstrained crystal's, and the bare levels the strained film's.", "bare_work_function_eV": 5.5}, "fit": "9 cells of Os(0001) on 4 of PtTe₂(0001), with [1-210] along [11-20], in 56.6 Å² and 90 atoms; the film is strained by −1.2% and −1.2% in the plane and +0.7% along its normal", "values": {"work_of_separation_J_per_m2": 1.96, "shortest_distance_across_A": 2.64, "contact_potential_eV": 1.02}, "standard_errors": {}, "definitions": {"work_of_separation_J_per_m2": "The energy to part the interface into two relaxed slabs, with the film still strained.", "shortest_distance_across_A": "The shortest distance between an atom of the substrate and one of the film.", "contact_potential_eV": "The film's work function less the substrate's, on the bare faces that join."}, "search": ["the learned potential PET-MAD, with D3's dispersion, relaxed 32 placings, and has a work of separation of 1.83 J/m² for this one", "PtTe₂ ends, before relaxing and in one cell of its face, in Te, Pt at 1.4 Å, Te at 2.7 Å", "Os ends, before relaxing and in one cell of its face, in Os, Os at 2.2 Å"], "other_endings": [], "bonding": "shortest distance across 2.64 Å (Os–Te, the film's atom first); contacts within 1.17 times their covalent radii and 0.7 Å of both atoms' shortest: Os–Te 12.4 per nm² at 2.64–2.75 Å", "structure": {"cell_A": [[8.085, 0.0, 0.0], [-4.042, 7.002, 0.0], [0.0, 0.0, 40.32]], "symbols": "Te Pt Te Te Pt Te Te Pt Te Te Pt Te Te Pt Te Te Pt Te Te Pt Te Te Pt Te Te Pt Te Te Pt Te Te Pt Te Te Pt Te Os Os Os Os Os Os Os Os Os Os Os Os Os Os Os Os Os Os Os Os Os Os Os Os Os Os Os Os Os Os Os Os Os Os Os Os Os Os Os Os Os Os Os Os Os Os Os Os Os Os Os Os Os Os", "substrate_atoms": 36, "positions_from_the_learned_potential_A": [[2.02, 1.16, 6.83], [4.04, 7.0, 8.21], [-0.0, 2.33, 9.57], [2.02, 1.17, 12.22], [0.0, 0.0, 13.59], [-0.0, 2.33, 14.95], [2.03, 1.17, 17.48], [0.02, 0.01, 18.81], [-0.01, 2.34, 20.33], [-0.0, 4.66, 6.83], [6.06, 3.5, 8.21], [-2.03, 5.83, 9.57], [-0.0, 4.67, 12.22], [-2.02, 3.5, 13.59], [-2.02, 5.83, 14.95], [-0.04, 4.65, 17.49], [-2.01, 3.5, 18.93], [-2.01, 5.82, 20.33], [6.06, 1.16, 6.83], [-0.0, 7.0, 8.21], [4.04, 2.33, 9.57], [6.06, 1.17, 12.22], [4.04, 0.0, 13.59], [4.04, 2.33, 14.95], [6.07, 1.22, 17.49], [4.04, 0.01, 18.8], [4.06, 2.34, 20.33], [4.04, 4.66, 6.83], [2.02, 3.5, 8.21], [2.02, 5.83, 9.57], [4.04, 4.67, 12.22], [2.02, 3.5, 13.59], [2.02, 5.83, 14.95], [4.09, 4.65, 17.49], [2.03, 3.48, 18.8], [2.03, 5.83, 20.09], [-0.67, 2.73, 33.49], [-0.67, 1.17, 31.39], [-0.67, 2.73, 29.19], [-0.67, 1.17, 27.03], [-0.66, 2.73, 24.83], [-0.66, 1.18, 22.73], [0.68, 5.06, 33.49], [0.68, 3.51, 31.39], [0.68, 5.06, 29.19], [0.68, 3.51, 27.03], [0.69, 5.07, 24.83], [0.68, 3.5, 22.72], [6.07, 0.4, 33.49], [2.02, 5.84, 31.39], [6.07, 0.39, 29.19], [2.02, 5.84, 27.03], [6.07, 0.39, 24.83], [2.03, 5.84, 22.68], [2.02, 2.73, 33.49], [2.02, 1.17, 31.39], [2.02, 2.73, 29.19], [2.02, 1.17, 27.03], [2.03, 2.74, 24.84], [2.03, 1.17, 22.77], [3.37, 5.06, 33.49], [3.37, 3.51, 31.39], [3.37, 5.06, 29.19], [3.37, 3.51, 27.03], [3.37, 5.07, 24.83], [3.38, 3.5, 22.72], [0.68, 0.4, 33.49], [-3.37, 5.84, 31.39], [0.68, 0.39, 29.19], [-3.37, 5.84, 27.03], [0.67, 0.39, 24.84], [-3.36, 5.84, 22.73], [4.72, 2.73, 33.49], [4.72, 1.17, 31.39], [4.72, 2.73, 29.19], [4.72, 1.17, 27.03], [4.72, 2.73, 24.83], [4.72, 1.18, 22.73], [-2.02, 5.06, 33.49], [-2.02, 3.51, 31.39], [-2.02, 5.06, 29.19], [-2.02, 3.5, 27.03], [-2.02, 5.07, 24.83], [-2.02, 3.51, 22.76], [3.37, 0.4, 33.49], [-0.67, 5.84, 31.39], [3.37, 0.39, 29.19], [-0.67, 5.84, 27.03], [3.38, 0.39, 24.84], [-0.67, 5.84, 22.73]], "relaxed_positions_A": [[2.02, 1.16, 6.83], [4.04, 7.0, 8.21], [-0.0, 2.33, 9.57], [2.02, 1.17, 12.22], [0.0, 0.0, 13.59], [0.0, 2.33, 14.95], [2.02, 1.17, 17.46], [0.02, 0.01, 18.75], [0.03, 2.32, 20.34], [-0.0, 4.66, 6.83], [6.06, 3.5, 8.21], [-2.03, 5.83, 9.57], [0.0, 4.67, 12.22], [-2.02, 3.5, 13.59], [-2.02, 5.83, 14.95], [-0.05, 4.63, 17.46], [-2.01, 3.5, 18.9], [-2.0, 5.82, 20.33], [6.06, 1.16, 6.83], [-0.0, 7.0, 8.21], [4.04, 2.33, 9.57], [6.06, 1.17, 12.22], [4.04, 0.0, 13.59], [4.04, 2.33, 14.95], [6.08, 1.23, 17.46], [4.04, 0.01, 18.77], [4.07, 2.33, 20.33], [4.04, 4.66, 6.83], [2.02, 3.5, 8.21], [2.02, 5.83, 9.57], [4.04, 4.67, 12.22], [2.02, 3.5, 13.59], [2.02, 5.83, 14.95], [4.11, 4.63, 17.44], [2.03, 3.49, 18.75], [2.04, 5.83, 20.06], [-0.66, 2.72, 33.48], [-0.66, 1.17, 31.38], [-0.66, 2.72, 29.18], [-0.67, 1.17, 26.97], [-0.66, 2.72, 24.81], [-0.67, 1.18, 22.72], [0.69, 5.06, 33.48], [0.69, 3.5, 31.38], [0.69, 5.05, 29.18], [0.67, 3.51, 26.97], [0.69, 5.06, 24.82], [0.67, 3.5, 22.72], [6.08, 0.39, 33.48], [2.04, 5.83, 31.38], [6.08, 0.39, 29.18], [2.02, 5.84, 26.98], [6.08, 0.38, 24.82], [2.03, 5.84, 22.7], [2.04, 2.72, 33.48], [2.04, 1.17, 31.38], [2.04, 2.72, 29.18], [2.02, 1.17, 26.97], [2.03, 2.72, 24.83], [2.04, 1.17, 22.74], [3.39, 5.06, 33.48], [3.39, 3.5, 31.38], [3.39, 5.05, 29.18], [3.37, 3.51, 26.97], [3.37, 5.06, 24.81], [3.39, 3.5, 22.72], [0.69, 0.39, 33.48], [-3.35, 5.83, 31.38], [0.69, 0.39, 29.18], [-3.37, 5.84, 26.97], [0.68, 0.39, 24.83], [-3.35, 5.83, 22.72], [4.73, 2.72, 33.48], [4.73, 1.17, 31.38], [4.73, 2.72, 29.18], [4.72, 1.17, 26.98], [4.73, 2.72, 24.8], [4.73, 1.17, 22.73], [-2.0, 5.06, 33.48], [-2.0, 3.5, 31.38], [-2.0, 5.05, 29.18], [-2.02, 3.51, 26.97], [-2.01, 5.06, 24.8], [-2.02, 3.51, 22.73], [3.39, 0.39, 33.48], [-0.66, 5.83, 31.38], [3.39, 0.39, 29.18], [-0.67, 5.84, 26.98], [3.38, 0.39, 24.84], [-0.67, 5.83, 22.73]], "largest_force_eV_per_A": 0.017}, "run_times": ["structure search with the learned potential PET-MAD and D3 (90 atoms): 120 s on 16 vCPUs (AMD EPYC).", "r²SCAN+rVV10 relaxation of a slab in our DFT code, 3 runs (36 to 90 atoms): 44 to 198 s each on 16 vCPUs (AMD EPYC, Intel Xeon).", "r²SCAN+rVV10 single point of a slab in our DFT code (90 atoms): 302 s on 60 vCPUs (Intel Xeon).", "r²SCAN+rVV10 single point of a slab in our DFT code, 2 runs (36 to 54 atoms): 74 to 121 s each on 16 vCPUs (AMD EPYC, Intel Xeon)."]}